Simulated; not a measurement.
{"formula": "La2CoCu3Ge4", "space_group": "P-4m2", "property": "orbital make-up of the electronic states", "method": {"name": "r²SCAN, with Löwdin's projections of the states", "program": "our DFT code", "known_error": "In our tests on 61 crystals, our DFT code and VASP agreed within 0.05 eV on a centre and 1 point on a share nine times in ten, but another choice of orbitals often changes a share by 10 to 60% of itself, and typically moves a centre by 0.1 eV, or by 0.3 for an early metal's d and 0.7 for a metal's p."}, "notes": ["Our DFT code projects the states on free atoms' orbitals, made orthogonal by Löwdin's method, and our own script averages over energy, so counts and shares are approximate.", "A shell's centre is the mean energy of the middle 80% of its filled states, over all its element's atoms, and its marks are the means around their 10% and 90% points. Its count includes its share of the bonds, so a formally empty shell has one too.", "Energies are from the Fermi level, and states are counted down to −12 eV, or −17 for La 5d, Ge 4s and Ge 4p. A shell may have gaps between its marks, so its centre is a mean and needn't be a level. Weight in a distant band can pull a mark far out, and the centre too.", "Densities of states are of both spins, and are converged to about 5%, except beside narrow peaks and in dips. Those at the Fermi level are averaged over about 0.1 eV, so beside a steep edge they take in its tail.", "The rest of the states lies in shells that aren't named, such as most elements' outer s, or in no orbital, as between the atoms. Most metals' empty p shells aren't projected on, so their neighbours' counts and shares take in part of that weight.", "The d shell of La is wide enough to take in part of the neighbours' states, so its weight in the filled states and at the Fermi level can be too high.", "The f shell of La is empty in the free atom, so its count is mixed in from other states, and its weight in the filled states and at the Fermi level depends much on the projection.", "The remaining notes are on the crystal's structure and ground state.", "r²SCAN puts the magnetic metals Cr, Fe and Co too low in energy beside many of their compounds, so one that has been made can seem unstable, most of all where that element is among its competing phases.", "r²SCAN can give a metal moments that are too large, or that the real one lacks, and can choose the wrong order."], "values": {"filled_shells": {"La 5d": {"electrons_per_atom": 2.3, "centre_eV": -2.69, "lower_mark_eV": -8.1, "upper_mark_eV": -0.4}, "La 4f": {"electrons_per_atom": 0.2, "centre_eV": -1.89, "lower_mark_eV": -5.3, "upper_mark_eV": -0.2}, "Co 3d": {"electrons_per_atom": 7.7, "centre_eV": -2.46, "lower_mark_eV": -4.0, "upper_mark_eV": -0.9}, "Cu 3d": {"electrons_per_atom": 9.7, "centre_eV": -3.55, "lower_mark_eV": -4.4, "upper_mark_eV": -2.4}, "Ge 4s": {"electrons_per_atom": 1.5, "centre_eV": -8.7, "lower_mark_eV": -10.6, "upper_mark_eV": -3.2}, "Ge 4p": {"electrons_per_atom": 3.1, "centre_eV": -3.09, "lower_mark_eV": -6.2, "upper_mark_eV": -0.8}}, "states_at_the_fermi_level_per_eV_per_atom": 0.39, "mean_states_per_eV_per_atom_in_ranges_from_the_fermi_level": {"−1.5 to 0 eV": 0.53, "−0.3 to 0 eV": 0.4, "0 to 0.3 eV": 0.38, "0 to 1.5 eV": 0.35}, "shares_at_the_fermi_level_percent": {"Ge 4p": 31, "La 5d": 27, "Co 3d": 19, "Cu 3d": 8, "La 4f": 5, "Ge 4s": 4, "the rest": 7}, "states_at_the_fermi_level_per_eV_per_atom_of_its_element": {"La 5d": 0.53, "La 4f": 0.09, "Co 3d": 0.73, "Cu 3d": 0.1, "Ge 4s": 0.042, "Ge 4p": 0.3}}, "structure": {"cell": {"a": 4.232, "c": 10.054}, "sites": [["La", "2g", 0, 0.5, 0.2468], ["Co", "1a", 0, 0, 0], ["Cu", "1b", 0.5, 0.5, 0], ["Cu", "2g", 0, 0.5, 0.6278], ["Ge", "1c", 0.5, 0.5, 0.5], ["Ge", "1d", 0, 0, 0.5], ["Ge", "2g", 0, 0.5, 0.8729]], "relaxed_in": "r²SCAN", "starting_structure": "a calculated one from the Alexandria database"}, "ground_state": {"method": "r²SCAN", "program": "our DFT code", "energy_above_hull_meV_per_atom": 42, "magnetic_order": "antiferromagnetic"}, "notes_on_the_results": {"notes": ["Within 1.5 eV of the Fermi level the density of states, per eV and atom and averaged over about 0.1 eV, is highest (0.77) at the lower end of that range. Within 1.5 eV of the Fermi level it is lowest (0.27) at +1.30 eV."]}, "run_times": {"this_property": ["Our DFT code, r²SCAN single point with density of states (20 atoms, 144 k-points, 847-point k-mesh for the density of states, spin-polarised): 3.9 min on 16 vCPUs (AMD EPYC)."]}}